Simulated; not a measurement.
{"formula": "Mg2SiSe4", "space_group": "Pnma", "property": "point defect", "of": {"defect": "P on Si's site"}, "method": {"name": "r²SCAN supercell at one k-point, searched from several starting structures in PBEsol, corrected for its size, and set against HSE06's band edges", "program": "VASP 6.6.1, with our DFT code for the band edges and the permittivity, and pydefect 0.10.1 for the correction", "known_error": "Twenty donors' levels were 0.15 eV from measured ones on average, but the seven deeper than 0.1 eV were 0.4 off and the worst 1.4; formation energies were 0.5 eV off for Schottky and Frenkel pairs, nearly all in halides, and a like calculation of neutral oxygen vacancies was 0.8 eV off."}, "notes": ["Charges from +1 to −3 were calculated, in a supercell of 56 atoms whose images lie 10.0 Å apart. There, at one mean-value k-point, away from Γ, VASP relaxed 18 defect structures with PBEsol, and then, with r²SCAN, the best at each charge that the defect held. A relaxation stops, often at its first step in the second functional, once it is predicted to gain under 4 meV more in the first or 8 meV in the second, and that gain is counted. One that runs out of steps may have up to 50 meV left. The size correction (after Kumagai and Oba) uses a static permittivity of 9.4 to 10.7 by axis.", "The remaining notes are on the crystal's structure and ground state.", "The gap in r²SCAN is typically 20 to 30% too narrow, by our tests."], "caution": "Some of these results are doubtful; see the notes after them.", "structure": {"cell": {"a": 13.405, "b": 7.831, "c": 6.254}, "sites": [["Mg", "4a", 0, 0, 0], ["Mg", "4c", 0.2318, 0.25, 0.4939], ["Si", "4c", 0.4111, 0.25, 0.9045], ["Se", "4c", 0.0677, 0.25, 0.7431], ["Se", "4c", 0.4076, 0.25, 0.2646], ["Se", "8d", 0.1673, 0.5212, 0.2491]], "relaxed_in": "r²SCAN", "starting_structure": "a calculated one from the Materials Project"}, "values": {"host_band_gap_eV": 3.07, "stable_charges": [1, -1, -3], "further_charges_may_be_stable": true, "transition_levels": [{"charges": "+1/-1", "above_valence_band_eV": 1.79, "below_conduction_band_eV": 1.27}, {"charges": "-1/-3", "above_valence_band_eV": 2.75, "below_conduction_band_eV": 0.32}], "formation_energy_with_fermi_level_at_valence_band_top_eV": {"+1": -0.44, "0": 1.46, "-1": 3.14, "-2": 5.93, "-3": 8.63}, "formation_energy_with_fermi_level_in_mid_gap_eV": 1.09, "growth_for_these_energies": {"favours_the_defect": "most", "chemical_potentials_from_elements_at_0_K_eV": {"P": 0.0, "Si": -0.98}, "in_equilibrium_with": ["solid MgSe from the Materials Project", "solid Mg₂P₂Se₆ from the Materials Project"]}, "capture_of_a_carrier": {"charge_before": -1, "captures": "hole", "zero_phonon_line_eV": 1.69, "relaxation_energy_eV": 0.89, "mean_phonon_energy_meV": 16, "huang_rhys_factor": 54.2, "classical_barrier_to_nonradiative_capture_eV": 0.18, "emission_peak_if_radiative_eV": 0.8, "emission_width_at_300_K_eV": 0.51}}, "ground_state": {"method": "r²SCAN", "program": "our DFT code", "energy_above_hull_meV_per_atom": 0, "magnetic_order": "none"}, "notes_on_the_results": {"notes": ["Aligned by the mean electrostatic potential, HSE06's valence-band top lies 0.35 eV below r²SCAN's, and its conduction-band bottom 0.11 eV above r²SCAN's, whose gap is 2.61 eV with the supercell's settings. Unless it is said below, a deep level stays put while those edges move, so its depth changes by that edge's shift.", "The level (+1/−1) takes more than one electron at once (negative U), and there the charge 0 lies 0.11 eV higher. The level (−1/−3) takes more than one electron at once, but there the charge −2 lies 0.04 eV higher, so near that a negative U isn't shown.", "At a charge of +1, it has 4 Se at 2.20 to 2.25 Å, where Si had 4 Se at 2.25 to 2.29 Å. At a charge of −1, it has 3 Se at 2.29 Å, where Si had 4 Se at 2.25 to 2.29 Å (of which 1 Se is now 3.97 Å away), and lies 1.5 Å off the site. At a charge of −3, it has 1 Si at 2.33 Å and 3 Se at 2.40 to 2.66 Å, where Si had 4 Se at 2.25 to 2.29 Å (of which 1 Se is now 3.32 Å away), and lies 0.9 Å off the site, and one Si atom has moved 1.5 Å towards the defect's site.", "At a charge of −1 the defect can capture a hole from the valence-band top, which frees 1.69 eV. The atoms then move, by 9.3 amu^½ Å in mass-weighted distance, and give 0.89 eV to phonons, so the emission peaks at 0.80 eV. Of that relaxation, 0.13 eV is the correction for the cell's size, mostly for the ions' polarisation beyond it. The motion and its forces are only those within the cell. By the forces that set off that motion, the phonons' mean energy is 16 meV, and so the Huang–Rhys factor is 54. That makes the band 0.28 eV wide at half its height in the cold, and 0.51 eV at 300 K. The two states' parabolas cross 0.18 eV up, which is the classical barrier to capture without light. Any error in HSE06's gap passes into these energies. This capture is at the level (0/−1), 1.69 eV above the valence-band top and 1.38 eV below the conduction-band bottom. That isn't among the levels above, since the state at a charge of 0 misses being stable by 0.11 eV where it comes nearest. In that state, with one unpaired electron and 89% of the atoms' spin on four Se and one P, it has 4 Se at 2.35 Å, where Si had 4 Se at 2.25 to 2.29 Å. Stiff modes rule the phonons' mean energy, so the Huang–Rhys factor is a lower bound. In our tests in GaN, this method's emission peaks were 0.15 to 0.9 eV too low.", "With the Fermi level less than 0.44 eV above the valence-band top, or less than 0.19 eV below the conduction-band bottom, its energy is below zero, so it would form until it had pushed the Fermi level back.", "Only the nearest neighbours are listed, so longer bonds may be left out. HSE06 often makes so wide a gap too narrow, by a few tenths of an eV or, in the widest, by over 2 eV, so levels may lie further from one edge or both than is given, and one just inside the true gap may be missed. The edges' error also passes into the formation energies of charged states, and of those with a shallow or localised carrier."]}, "run_times": {"this_property": ["Our DFT code, r²SCAN single point (28 atoms, 18 k-points): 23 s on 4 vCPUs (AMD EPYC).", "Our DFT code, HSE06 single point (28 atoms, 18 k-points): 1.9 min on 32 vCPUs (AMD EPYC).", "Our DFT code, r²SCAN single point with band energies (28 atoms, 32 k-points, bands at 4 k-points): 14 s on 16 vCPUs (AMD EPYC).", "Our DFT code, r²SCAN DFPT Γ-point phonons, permittivity and Born charges with their ground state (28 atoms, 24 k-points, further k-points of its own for the field's response): 3.7 min on 16 vCPUs (AMD EPYC).", "pydefect, finite-size charge corrections, 20 runs: 2 to 3 s each on 4 vCPUs, summing to 48 s.", "Its runs, timed or not, include those on the perfect crystal, and any on an element, but not those behind its hull of competing phases."]}}